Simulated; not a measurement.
{"formula": "ZrTiSb", "space_group": "Pnma", "property": "Mössbauer parameters", "of": {"nucleus": "121Sb"}, "method": {"name": "r²SCAN", "program": "dft", "known_error": "In our tests its isomer shifts missed 16 measured ones by 0.5 mm/s on average, and its quadrupole couplings missed 83 measured ones of various elements, three of them Sb's, by 10% in the median."}, "notes": ["The parameters are for atoms at rest. Velocities are for the γ ray of 37.13 keV. The coupling is eQVzz, for the ground level's tabulated quadrupole moment Q of −543 mb (Stone, IAEA, INDC(NDS)-0833, 2021).", "The hyperfine field rests on the calculated magnetic order, leaves out its orbital and dipolar parts, and isn't given as a value. At Sb in Pd₂MnSb it was 15% too large (Phys. Rev. C 13, OSTI 7362589).", "The isomer shift is against InSb, from the density at the nucleus by a straight line that is fitted to the measured shifts of 16 sites. In our tests that line put InSb itself at +0.47 mm/s, and not at zero. How well it ranks similar crystals hasn't been tested.", "Spin–orbit coupling is left out, which can move the gradients at and beside Sb. In our tests it moved some heavy elements' by next to nothing, and Bi's in Bi₂Se₃ by over half.", "The gradients are those of the magnetic state, whose order, uneven filling of the orbitals or slight distortion can give a site a gradient or an asymmetry that the structure's symmetry forbids.", "The remaining notes are on the crystal's structure and ground state.", "r²SCAN can give a metal moments that are too large, or that the real one lacks, and can choose the wrong order."], "caution": "The crystal's structure or ground state is in some doubt; see the notes after the results.", "structure": {"cell": {"a": 7.243, "b": 3.861, "c": 8.867}, "sites": [["Zr", "4c", 0.0559, 0.25, 0.1638], ["Ti", "4c", 0.1269, 0.25, 0.558], ["Sb", "4c", 0.2479, 0.25, 0.8588]], "relaxed_in": "r²SCAN", "starting_structure": "a calculated one from the Alexandria database"}, "values": {"sites": {"Sb": {"isomer_shift_mm_per_s": 2.44, "quadrupole_coupling_mm_per_s": -1.75, "Vzz_1e21_V_per_m2": 3.98, "asymmetry": 0.13, "Vzz_axis": "at 76° to its shortest bond (to Ti)", "contact_hyperfine_field_T": null}}}, "ground_state": {"method": "r²SCAN", "program": "dft", "energy_above_hull_meV_per_atom": 0, "magnetic_order": "antiferromagnetic"}, "notes_on_the_results": {"notes": ["At Sb the calculation gives a contact hyperfine field of size 0.9 T.", "By Löwdin's projections, Sb's valence shell holds 1.47 s and 3.83 p electrons, of which the p orbital along the axis of Vzz holds 1.27 electrons, and the two across it 1.28 each on average. These counts move charge from anions to cations, so they compare only between sites with like neighbours, and to about 0.03 electron. In our tests an imbalance of under 0.2 electron followed the gradient poorly. In a few test crystals an s electron was worth about −19 mm/s of shift, and a p electron +1.", "The remaining notes are on the crystal's structure and ground state.", "In its magnetic order, a distortion shifts atoms by up to 0.03 Å, which is averaged out in the structure that is given."]}, "run_times": {"this_property": ["r²SCAN single point with electric field gradients, 2 runs (24 atoms, spin-polarised): 3.4 min (200 k-points) and 3.4 min (360 k-points) on 16 vCPUs.", "r²SCAN single point (24 atoms, 200 k-points, spin-polarised): 3.2 min on 16 vCPUs (AMD EPYC).", "Together these used 2.7 vCPU-hours."]}}